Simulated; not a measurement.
{"formula": "Fe5PdPt6", "space_group": "Cmmm", "property": "Bader charges", "method": {"name": "r²SCAN, with Bader's analysis of the density", "program": "our DFT code", "known_error": "In our tests on over 100 crystals, our DFT code's and VASP's mean charges of an element differed by 0.01 e in the median, and by about 0.3 e at most, in perchlorates, where our DFT code's match a calculation with all the electrons."}, "notes": ["Sites are numbered by element in the order of the structure's list, and are given only where an element's atoms differ by 0.05 e or more.", "A Bader charge is not an oxidation state: in a salt it's usually smaller, and in an alloy it also counts how the atoms share the space.", "Our own script averages the atoms' charges, and gives any maximum of the density on a bond between two like atoms of a non-metal or metalloid to those atoms.", "Electrons between the atoms, as in an electride, count as an atom's unless the density has a maximum there.", "The values leave out spin–orbit coupling.", "The remaining notes are on the crystal's structure and ground state.", "r²SCAN can give a metal moments that are too large, or that the real one lacks, and can choose the wrong order."], "structure": {"cell": {"a": 3.882, "b": 11.727, "c": 7.477}, "sites": [["Fe", "2a", 0, 0, 0], ["Fe", "4i", 0, 0.3261, 0], ["Fe", "4j", 0, 0.339, 0.5], ["Pd", "2d", 0, 0, 0.5], ["Pt", "4l", 0, 0.5, 0.2354], ["Pt", "8n", 0, 0.168, 0.2518]], "relaxed_in": "r²SCAN", "starting_structure": "a calculated one from the Alexandria database"}, "values": {"mean_charges_e": {"Fe": 0.84, "Pd": -0.12, "Pt": -0.68}, "charges_of_unlike_sites_e": {"Fe1": 0.84, "Fe2": 0.77, "Fe3": 0.91, "Pt1": -0.65, "Pt2": -0.7}, "mean_basin_volumes_Å3": {"Fe": 10.0, "Pd": 14.3, "Pt": 17.6}}, "ground_state": {"method": "r²SCAN", "program": "our DFT code", "energy_above_hull_meV_per_atom": 0, "magnetic_order": "ferromagnetic"}, "run_times": {"this_property": ["Our DFT code, r²SCAN single point with Bader charges (12 atoms, 540 k-points, spin-polarised): 63 s on 16 vCPUs (AMD EPYC)."]}}